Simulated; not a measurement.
{"reaction": "[TaO(OH)₃(H₂O)₂] + CH₄N₂O ⇌ [Ta(CH₄N₂O)(OH)₅] + H₂O", "what": "Exchange of hydroxide, oxide or water for CH₄N₂O, to give Ta(V) with 1 × urea, at a net charge of 0", "ligand": {"name": "urea", "as_a_neutral_molecule": "CH₄N₂O", "SMILES_without_its_movable_protons,_and_with_its_donors_numbered": "[NH2:2]C([NH2:3])=[O:1]"}, "about": "An equilibrium in water at 25 °C and infinite dilution, of the sort that decides what wet etches, cleans and polishes dissolve and keep in solution. A complex here has one central atom, and is given in its lowest form found, with whatever number of bound waters that has. Ions and ligands are crossed to fill series, so many of these species would really precipitate, polymerise or react further, or form too slowly to be seen, and none of that is considered.", "series": ["Exchange of hydroxide, oxide or water for CH₄N₂O, to give M(V) with 1 × urea, at a net charge of 0", "Exchange of hydroxide, oxide or water for L, with a charge of 0, to give Ta(V) with 1 × L, at a net charge of 0", "Exchange of hydroxide, oxide or water for CH₄N₂O, to give Ta(V) with n × urea, at a net charge of 0", "Exchange of hydroxide, oxide or water for CH₄N₂O, to give Ta(V) with 1 × urea, at a net charge of q"], "method": {"solvent": "There are two models of the water, both inside a continuum. The fuller one gives each solute 12 explicit outer waters, beyond any that are bound to its centre. The other has no outer waters. The continuum has no hydrogen bonds, and hydrates small or highly charged ions too weakly, so without outer waters a reaction that neutralises charge is often too favourable by many powers of ten.", "structures": "The learned potential OrbMol-v2, with a cheap continuum and corrections from DFT, searched the number of bound waters, the donors, the protons' places, the shape and the conformation. The lowest forms were then relaxed in B3LYP-D4 by PySCF, in C-PCM water with SMD's radii, with def2-SVP on H to F, def2-TZVP on heavier atoms (less the main groups' f functions), and diffuse functions on N, chalcogens and halogens. They were ranked by their free energy in ωB97M-V, the main method, less 8 kJ/mol for each bound water, which is our estimate of its gain from outer waters. The lowest was given outer waters, as were any close second and any likely form with one or two more bound waters, which may last only among outer ones. The lowest of those was then taken, by that method and the potential's vibrations, or by DFT's own where those were in doubt. It's used in every method. The model with no outer waters uses the form from which that cluster was begun, which needn't be its own lowest. Except under its clusters, a species is described below as it is with no outer waters.", "outer_waters": "The learned potential searched about 250 arrangements of the outer waters on that form, and B3LYP-D4 relaxed the whole of the likeliest cluster in which the solute keeps its protons and ligands. Its vibrations are from one-sided differences of DFT's forces, less the potential's estimate of their anharmonic error. A solute X has the chemical potential of X(H₂O)₁₂, less that of (H₂O)₁₂ at a twelfth of the liquid's concentration. One minimum so stands for the liquid's many arrangements. Bound waters may come off as it relaxes, which leaves more than 12 outer ones, and those further ones are subtracted at water's own chemical potential. The solute's conformation isn't searched again among the waters, so it may keep an inner hydrogen bond that they would really open. A free ligand, or an ion with only water's ligands, usually has the mean of two or three independent searches. Any CCSD(T) value with outer waters is ωB97M-V's, plus what CCSD(T) changes in the reaction without them, in which each proton is for this counted as H₃O⁺ less H₂O. There is none if a species has another form among the waters.", "free_energies": "All methods share the terms for nuclear motion: a rigid rotor with B3LYP-D4's unscaled harmonic vibrations, from differences of its forces, with Grimme's free-rotor entropy for modes under about 100 cm⁻¹. Small imaginary wavenumbers, which waters' nearly free turns often give, count as real. The terms include the spin's multiplicity and the symmetry number, which for a complex and its clusters is that of its donors on the nearest ideal polyhedron, halved if it's chiral and its ligand isn't. A linear complex has the whole molecule's, if that is larger. Other forms, conformers and orbital degeneracy aren't counted. Solutes are at 1 mol/L, and water is the pure liquid.", "stand_ins": "So it searched again, with a closed-shell element standing in for the centre, for the outer waters of [TaO(OH)₃(H₂O)₂], and for the outer waters of [Ta(CH₄N₂O)(OH)₅]. DFT relaxed both results with the real element, and the second was taken if it was clearly lower or a new form.", "energies": "Final energies are single points by PySCF, in the def2-TZVPD basis with density fitting, in SMD's continuum of water at 25 °C, with SMD18's radii for Br and I and at least 2 Å for each metal. Elements past Kr have def2's scalar-relativistic core potentials, and there is no other relativity, no spin–orbit coupling and no counterpoise correction. The second continuum is C-PCM, with 1.2 times the van der Waals radii (1.32 Å for H, and at least 2.4 Å for metals) and no surface tensions. The values in a vacuum are on the same structures. There most ions with two or more negative charges don't bind their last electrons, which only the basis holds in. CCSD(T) is a composite estimate of its basis limit in a vacuum, with ωB97M-V's solvation energy added: Hartree–Fock in quadruple zeta, MP2's correlation extrapolated from triple and quadruple zeta (both by PySCF), and Psi4's DLPNO-CCSD(T) less its local MP2 in triple zeta, with its normal cut-offs, but for a tight one on pairs and looser ones on triples. The bases are jun-cc-pV(n+d)Z for H, B to F and Al to Cl, cc-pwCVnZ for the d block, and aug-cc-pwCVnZ less its highest diffuse shell for the heavier p block, with core potentials from Cu on. The d block's outer cores and the heavier p block's d shells are correlated, and other cores are frozen. On 14 small reactions of ours, the local approximation was 0.014 eV (0.6% of their mean size) from canonical CCSD(T) on average, and at most 0.04 eV (3%), and bound every complex a little too weakly. The local approximation can err more for a metal's oxo ions than for other species. On seven such reactions it was within 0.04 eV of canonical CCSD(T) for four, and off by 1.0, 2.2 and 2.3 powers of ten for the rest, the last being for HMnO₄'s pKa with no outer waters, which it puts at −2.0 against the canonical −4.3 (about 50% off).", "water": "With outer waters, a water molecule's chemical potential is the step from (H₂O)₁₂ to (H₂O)₁₃, by the means of about 16 searches of each. Without them, it's that of one molecule in the continuum, at 55.34 mol/L.", "properties": "Charges, spins and Wiberg's bond orders are of ωB97M-V's orbitals in SMD, in intrinsic atomic orbitals that are built on the free atoms' Hartree–Fock orbitals. The frontier levels are that calculation's too, where the lowest empty one is often a diffuse state, and the dipole is about the centre of mass.", "tests": "Of 464 species that were searched again with twice the starts, 13 came out over 14 kJ/mol lower with outer waters, which is 2.5 powers of ten in a constant, and 13 as much higher. The largest fall was 25 kJ/mol. Of 925 searches of outer waters on ions that had several, 1 ended over 25 kJ/mol above their middle one, or the lower of two. Such a stray is left out, but wouldn't be noticed in a complex with a ligand, which nearly always has only one. In 189 reactions with no outer waters, ωB97M-V/def2-QZVPPD was 2.9 kJ/mol from the main method on average (4.2% of their free energies' mean size). In 189 reactions with no outer waters, ωB97M-V by Psi4 was 0.9 kJ/mol from the main method on average (1.3% of their free energies' mean size).", "runs": "The runs below include those on rival forms, whose warnings needn't apply to the forms that are used."}, "results": [{"model": "with 12 outer waters", "equation": "[TaO(OH)₃(H₂O)₂] + CH₄N₂O ⇌ [Ta(CH₄N₂O)(OH)₅] + H₂O", "known_error": "We found too few measured constants of this sort to check it. As a rough guide, this is the check of our binding constants. Against 553 binding constants that were measured, or follow from measured constants, ωB97M-V's values with 12 outer waters were 2.5 powers of ten off on average (50% of their mean size), with a mean error of +1.8.", "scatter": "Independent searches of one solute's outer waters scatter by about 6 kJ/mol, which here is a standard deviation of about 1.4 in the value.", "log₁₀ K of exchange": {"ωB97M-V": 1.0, "PBE0-D3(BJ)": 1.2, "r²SCAN-D4": 1.0}}, {"model": "with no outer waters", "equation": "[TaO(OH)₃(H₂O)₂] + CH₄N₂O ⇌ [Ta(CH₄N₂O)(OH)₅] + H₂O", "known_error": "We found too few measured constants of this sort to check it. As a rough guide, this is the check of our binding constants. Against 553 binding constants that were measured, or follow from measured constants, ωB97M-V's values with no outer waters were 9.3 powers of ten off on average (185% of their mean size), with a mean error of +9.3.", "log₁₀ K of exchange": {"ωB97M-V": 2.6, "PBE0-D3(BJ)": 2.3, "r²SCAN-D4": 2.6, "LC-ωPBE-D3(BJ)": 3.0}, "in_another_continuum": {"ωB97M-V in C-PCM": 6.1}}], "free_energy's_parts_kJ_per_mol": {"ωB97M-V energy in a vacuum": -162.2, "ωB97M-V SMD solvation": 127.8, "B3LYP-D4 nuclear motion, with spin and symmetry": 19.5, "total with no outer waters": -15.0, "ωB97M-V change to the model with outer waters": 9.2, "total with 12 outer waters": -5.8}, "species": [{"species": "[TaO(OH)₃(H₂O)₂]", "spin": "singlet", "coordination_number": 6, "shape": "distorted octahedral", "opposite_each_other": ["H₂O and O", "H₂O and OH", "OH and OH"], "bonds_to_the_centre": [{"donor": "O", "B3LYP-D4_lengths_Å": [1.771], "ωB97M-V_bond_orders": [1.7]}, {"donor": "OH", "B3LYP-D4_lengths_Å": [1.96, 1.98, 1.981], "ωB97M-V_bond_orders": [0.83, 0.78, 0.77]}, {"donor": "H₂O", "B3LYP-D4_lengths_Å": [2.268, 2.445], "ωB97M-V_bond_orders": [0.3, 0.19]}], "ωB97M-V_charges_e": {"Ta": 1.89, "OH, on average": -0.46, "H₂O, on average": 0.16, "O": -0.81}, "most_positive_proton": {"on": "O", "ωB97M-V_charge_e": 0.441, "B3LYP-D4_bond_length_Å": 0.971}, "ωB97M-V_levels_eV": {"highest filled": -10.552, "lowest empty": 0.612}, "ωB97M-V_dipole_D": 18.75, "ωB97M-V_SMD_solvation_energy_kJ_per_mol": -246.6, "CCSD_T1_diagnostic": 0.0189, "B3LYP-D4_zero_point_energy_kJ_per_mol": 237.2, "symmetry_number": 1, "searched": {"relaxations by the learned potential": 264, "constitutions ranked by DFT": 14, "forms that DFT began to relax": 7}, "other_forms": [{"form": "[Ta(OH)₅(H₂O)]", "spin": "singlet", "shape": "octahedral", "donors": {"OH": 5, "H₂O": 1}, "free_energy_above_it_with_no_outer_waters_kJ_per_mol": {"ωB97M-V": -6.3, "PBE0-D3(BJ)": -4.6, "r²SCAN-D4": -7.1, "LC-ωPBE-D3(BJ)": -8.1}}, {"form": "[Ta(OH)₅]", "spin": "singlet", "shape": "trigonal bipyramidal", "donors": {"OH": 5}, "free_energy_above_it_with_no_outer_waters_kJ_per_mol": {"ωB97M-V": 4.1, "PBE0-D3(BJ)": -0.4, "r²SCAN-D4": 3.8, "LC-ωPBE-D3(BJ)": -0.5}}], "forms_compared_with_outer_waters": {"about": "Each is from its own search, and as DFT left it. Their free energies are by ωB97M-V and the learned potential's vibrations, and are unsure by about 10 kJ/mol. ", "forms": [{"form": "[TaO(OH)₃(H₂O)₂]", "spin": "singlet", "shape": "octahedral", "donors": {"OH": 3, "H₂O": 2, "O": 1}, "free_energy_kJ_per_mol": 0}, {"form": "[Ta(OH)₅(H₂O)]", "spin": "singlet", "shape": "octahedral", "donors": {"OH": 5, "H₂O": 1}, "free_energy_kJ_per_mol": 1}]}, "its_clusters_with_outer_waters": [{"hydrogen_bonds_given_to_the_outer_waters": 6, "hydrogen_bonds_taken_from_them": 4, "ωB97M-V_charge_on_them_e": 0.1, "B3LYP-D4_bonds_to_the_centre_Å": {"O": [1.796], "OH": [1.96, 1.962, 2.007], "H₂O": [2.196, 2.381]}, "ωB97M-V_chemical_potential_less_that_with_no_outer_waters_kJ_per_mol": -24.8}, {"hydrogen_bonds_given_to_the_outer_waters": 7, "hydrogen_bonds_taken_from_them": 6, "ωB97M-V_charge_on_them_e": 0.1, "B3LYP-D4_bonds_to_the_centre_Å": {"O": [1.787], "OH": [1.928, 1.988, 2.009], "H₂O": [2.242, 2.423]}, "ωB97M-V_chemical_potential_less_that_with_no_outer_waters_kJ_per_mol": -14.5}]}, {"species": "CH₄N₂O", "spin": "singlet", "most_positive_proton": {"on": "N", "ωB97M-V_charge_e": 0.345, "B3LYP-D4_bond_length_Å": 1.014}, "ωB97M-V_most_negative_donor's_charge_e": -0.74, "ωB97M-V_levels_eV": {"highest filled": -10.119, "lowest empty": 1.067}, "ωB97M-V_dipole_D": 6.55, "ωB97M-V_SMD_solvation_energy_kJ_per_mol": -63.9, "CCSD_T1_diagnostic": 0.0142, "B3LYP-D4_zero_point_energy_kJ_per_mol": 162.2, "symmetry_number": 2, "searched": {"relaxations by the learned potential": 132, "constitutions ranked by DFT": 1, "forms that DFT began to relax": 2}, "its_clusters_with_outer_waters": [{"hydrogen_bonds_given_to_the_outer_waters": 4, "hydrogen_bonds_taken_from_them": 3, "ωB97M-V_charge_on_them_e": -0.08, "ωB97M-V_chemical_potential_less_that_with_no_outer_waters_kJ_per_mol": 9.9}, {"hydrogen_bonds_given_to_the_outer_waters": 2, "hydrogen_bonds_taken_from_them": 3, "ωB97M-V_charge_on_them_e": -0.14, "ωB97M-V_chemical_potential_less_that_with_no_outer_waters_kJ_per_mol": 6.2}, {"hydrogen_bonds_given_to_the_outer_waters": 1, "hydrogen_bonds_taken_from_them": 3, "ωB97M-V_charge_on_them_e": -0.14, "ωB97M-V_chemical_potential_less_that_with_no_outer_waters_kJ_per_mol": 19.6}]}, {"species": "[Ta(CH₄N₂O)(OH)₅]", "spin": "singlet", "coordination_number": 6, "shape": "octahedral", "opposite_each_other": ["OH and OH", "OH and OH", "OH and carbonyl O of CH₄N₂O"], "bonds_to_the_centre": [{"donor": "carbonyl O of CH₄N₂O", "B3LYP-D4_lengths_Å": [2.2], "ωB97M-V_bond_orders": [0.37]}, {"donor": "OH", "B3LYP-D4_lengths_Å": [1.948, 1.96, 1.963, 1.964, 2.021], "ωB97M-V_bond_orders": [0.87, 0.84, 0.84, 0.84, 0.7]}], "ωB97M-V_charges_e": {"Ta": 1.98, "CH₄N₂O": 0.21, "OH, on average": -0.44}, "most_positive_proton": {"on": "O", "ωB97M-V_charge_e": 0.411, "B3LYP-D4_bond_length_Å": 0.969}, "ωB97M-V_levels_eV": {"highest filled": -10.331, "lowest empty": 0.759}, "ωB97M-V_dipole_D": 13.64, "ωB97M-V_SMD_solvation_energy_kJ_per_mol": -151.9, "CCSD_T1_diagnostic": 0.0176, "B3LYP-D4_zero_point_energy_kJ_per_mol": 335.7, "symmetry_number": 4, "searched": {"relaxations by the learned potential": 176, "constitutions ranked by DFT": 22, "forms that DFT began to relax": 9}, "other_forms": [{"form": "[TaO(CH₄N₂O)(OH)₃]", "spin": "singlet", "shape": "trigonal bipyramidal", "donors": {"carbonyl O of CH₄N₂O": 1, "OH": 3, "O": 1}, "free_energy_above_it_with_no_outer_waters_kJ_per_mol": {"ωB97M-V": 10.4, "PBE0-D3(BJ)": 3.2, "r²SCAN-D4": 12.4, "LC-ωPBE-D3(BJ)": 8.7}}], "B3LYP-D4_harmonic_wavenumbers_cm⁻¹": "50 62 86 104 125 160 174 199 213 225 229 237 240 256 282 292 315 326 352 397 444 473 477 491 505 534 554 560 610 618 631 672 708 776 792 1042 1069 1144 1490 1542 1614 1621 3404 3568 3644 3696 3805 3821 3826 3833 3839", "B3LYP-D4_atoms_Å": "Ta 0.000 0.000 0.000; N 3.215 0.849 1.368; C 2.975 1.290 0.127; N 3.950 1.908 -0.561; O 1.839 1.130 -0.425; H 4.106 1.017 1.826; H 2.415 0.484 1.892; H 4.866 2.075 -0.156; H 3.765 2.214 -1.510; O -0.062 0.027 -1.962; O 1.114 -1.605 0.154; O -1.634 -1.046 0.168; O -0.912 1.730 0.175; O 0.503 0.223 1.945; H 0.233 1.030 2.405; H 1.608 -1.896 0.933; H 0.572 0.489 -2.529; H -2.499 -0.609 0.151; H -1.008 2.303 0.947", "its_clusters_with_outer_waters": [{"hydrogen_bonds_given_to_the_outer_waters": 5, "hydrogen_bonds_taken_from_them": 5, "ωB97M-V_charge_on_them_e": 0.01, "B3LYP-D4_bonds_to_the_centre_Å": {"carbonyl O of CH₄N₂O": [2.221], "OH": [1.902, 1.912, 1.995, 1.999, 2.054]}, "ωB97M-V_chemical_potential_less_that_with_no_outer_waters_kJ_per_mol": -7.6}], "the_first_cluster's_B3LYP-D4_atoms_Å": "Ta 0.000 0.000 0.000; N 3.354 0.390 1.423; C 3.179 0.812 0.152; N 4.209 1.367 -0.509; O 2.068 0.683 -0.437; H 4.193 0.653 1.933; H 2.500 0.221 1.956; H 5.135 1.411 -0.094; H 4.083 1.587 -1.501; O -0.123 -0.089 -1.993; O 0.797 -1.728 0.181; O -1.774 -0.566 0.386; O -0.413 1.981 -0.352; O 0.432 0.611 1.850; H 0.618 1.561 2.011; H 1.726 -2.085 0.208; H -0.421 0.693 -2.481; H -2.614 -0.019 0.445; H -0.220 2.583 0.394; O 4.194 -1.865 -2.194; H 3.440 -1.403 -2.649; H 4.873 -1.181 -2.089; O 0.784 3.354 1.827; H 0.481 4.076 2.395; H 1.504 3.726 1.256; O 2.652 4.220 0.027; H 3.407 3.611 0.023; H 2.140 3.977 -0.782; O 1.114 3.329 -2.096; H 0.558 3.947 -2.593; H 0.493 2.791 -1.527; O 2.181 -0.567 -3.473; H 1.365 -0.477 -2.926; H 2.559 0.343 -3.478; O -1.504 0.252 3.758; H -0.799 0.329 3.069; H -1.063 0.496 4.601; O 3.222 1.998 -3.220; H 2.448 2.521 -2.895; H 3.568 2.485 -3.983; O 3.342 -2.568 0.291; H 3.667 -1.860 0.873; H 3.684 -2.322 -0.608; O -3.421 2.013 3.018; H -2.697 1.403 3.325; H -3.007 2.887 2.964; O -2.818 2.619 -1.398; H -2.945 3.573 -1.293; H -1.909 2.435 -1.038; O -0.287 0.958 6.181; H 0.429 0.348 6.419; H 0.145 1.826 6.127; O -3.932 0.965 0.523; H -3.795 1.404 1.399; H -3.657 1.632 -0.149"}], "run_times": ["a search by a learned potential (OrbMol-v2, with a cheap continuum), with single points by B3LYP-D4 in C-PCM water in PySCF, 3 runs (3 to 14 atoms): 18 to 81 s each on 8 vCPUs (AMD EPYC, Intel Xeon).", "relaxation of the likeliest forms by B3LYP-D4 in C-PCM water, in PySCF, 2 runs (14 to 19 atoms): 387 to 556 s each on 8 vCPUs (AMD EPYC).", "a search by a learned potential (OrbMol-v2, with a cheap continuum), with single points and forces by B3LYP-D4 in C-PCM water in PySCF, 2 runs (20 to 22 atoms): 181 to 626 s each on 8 vCPUs (AMD EPYC).", "relaxation of the likeliest forms by B3LYP-D4 in C-PCM water, in PySCF, 3 runs (3 to 11 atoms): 17 to 43 s each on 4 vCPUs (AMD EPYC, Intel Xeon).", "vibrations by B3LYP-D4 in C-PCM water, in PySCF, 3 runs (3 to 11 atoms): 5 to 230 s each on 4 vCPUs (AMD EPYC, Intel Xeon).", "def2-TZVPD single points in PySCF, in four functionals in SMD water, and in ωB97M-V also in C-PCM and a vacuum, 11 runs (3 to 19 atoms): 11 to 746 s each on 4 vCPUs (AMD EPYC).", "vibrations by B3LYP-D4 in C-PCM water, in PySCF, 4 runs (14 to 19 atoms): 143 to 385 s each on 16 vCPUs (AMD EPYC, Intel Xeon).", "a search for forms with more bound waters by a learned potential (OrbMol-v2, with a cheap continuum), with single points by B3LYP-D4 in C-PCM water in PySCF, 2 runs (17 to 22 atoms): 41 to 72 s each on 8 vCPUs (AMD EPYC).", "a search of outer waters by a learned potential (OrbMol-v2, with a cheap continuum), 8 runs (44 to 55 atoms): 566 to 1,148 s each on 32 vCPUs (AMD EPYC, Intel Xeon).", "relaxation with outer waters by B3LYP-D4 in C-PCM water, in PySCF, 13 runs (44 to 55 atoms): 217 to 1,292 s each on 16 vCPUs (AMD EPYC, Intel Xeon).", "a search of outer waters by a learned potential (OrbMol-v2, with a cheap continuum), with a closed-shell stand-in for the centre, 5 runs (50 to 55 atoms): 758 to 1,484 s each on 32 vCPUs (AMD EPYC, Intel Xeon).", "def2-TZVPD single points in PySCF, in three functionals in SMD water, 4 runs (50 atoms): 920 to 1,145 s each on 16 vCPUs (AMD EPYC).", "vibrations with outer waters by B3LYP-D4 in C-PCM water, in PySCF, 9 runs (44 to 55 atoms): 1,134 to 2,654 s each on 32 vCPUs (AMD EPYC, Intel Xeon).", "def2-TZVPD single points in PySCF, in three functionals in SMD water, 3 runs (44 atoms): 898 to 1,211 s each on 8 vCPUs (AMD EPYC, Intel Xeon).", "def2-TZVPD single points in PySCF, in three functionals in SMD water (55 atoms): 809 s on 32 vCPUs (AMD EPYC)."]}